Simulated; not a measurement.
{"formula": "Zn2Sn2AsP3", "space_group": "C2", "property": "phonon spectrum", "method": {"name": "harmonic phonons by finite displacements in r²SCAN", "program": "The DFT code for the forces and phonopy 4.13 for the interpolation, with our own scripts for the force constants and sums", "known_error": "In our tests of r²SCAN on insulators without moments, the highest optical frequency at Γ, without any longitudinal shift, was typically 1.3% from the measured one (91 crystals) and the entropy at 298 K 1.2% (62), with nine in ten within about 6 and 4%, but one soft polar mode was 30% too low."}, "notes": ["The force constants are from frozen waves at 6 distinct wavevectors, on a superlattice that is at least 11 Å across.", "The LO–TO splitting is from Born charges and ε∞ found by perturbation theory with r²SCAN.", "The optical frequencies at Γ are without the shift of the longitudinal modes.", "The sums over the modes are given whether or not the crystal survives to each temperature, and leave out anharmonicity and thermal expansion.", "An instability between the calculated wavevectors could be missed, as could a weak one to a uniform strain.", "The Debye temperature is that of a Debye spectrum with the same mean frequency, and can lie far from the usual one, which rests on the sound waves.", "The dispersion's lines are in the reciprocal axes of the conventional cell, and run from Γ up to the wave that doubles the primitive cell. A point with * is interpolated, which is least sure for the lowest branches, and can make a real mode imaginary. At ζ = 0 the longitudinal modes have their shift for that direction.", "Wavevectors q are in the reciprocal axes of the conventional cell.", "The values leave out spin–orbit coupling."], "values": {"has_imaginary_modes": false, "highest_frequency_cm-1": 352, "optical_frequencies_at_gamma_cm-1": [79, 81, 98, 101, 108, 114, 171, 172, 199, 219, 223, 227, 303, 307, 310, 316, 319, 328, 333, 342, 344], "highest_longitudinal_frequency_at_gamma_cm-1": 352, "frequencies_at_zone_boundary_cm-1": {"q = (1/2, 1/2, 1/2)": [59, 61, 62, 65, 73, 78, 102, 104, 152, 154, 183, 184, 222, 227, 230, 303, 310, 314, 322, 323, 329, 330, 340, 346], "q = (1, 0, 0)": [64, 67, 69, 74, 77, 84, 85, 85, 129, 135, 191, 196, 223, 230, 235, 308, 318, 319, 321, 325, 327, 328, 341, 342], "q = (1, 0, 1/2)": [65, 78, 79, 83, 89, 90, 108, 113, 125, 146, 164, 172, 222, 224, 231, 296, 311, 315, 320, 322, 337, 340, 342, 348], "q = (1/2, 1/2, 0)": [66, 75, 79, 85, 87, 91, 109, 112, 130, 143, 165, 171, 219, 226, 230, 303, 306, 314, 317, 323, 337, 341, 344, 348], "q = (0, 0, 1/2)": [68, 73, 80, 85, 86, 93, 110, 110, 131, 143, 167, 169, 219, 224, 234, 298, 312, 313, 317, 320, 336, 342, 343, 348]}, "dispersion_cm-1": {"(ζ, 0, 0)": {"ζ = 0": [0, 0, 0, 79, 81, 98, 101, 108, 114, 171, 172, 199, 220, 223, 230, 303, 307, 310, 319, 328, 332, 337, 342, 349], "ζ = 1/4*": [18, 21, 35, 79, 81, 97, 98, 104, 109, 175, 177, 194, 221, 224, 232, 304, 308, 310, 320, 327, 333, 336, 341, 348], "ζ = 1/2*": [38, 40, 68, 76, 81, 91, 94, 97, 98, 178, 183, 186, 222, 226, 234, 307, 308, 313, 320, 327, 332, 335, 339, 346], "ζ = 3/4*": [55, 57, 72, 77, 82, 86, 88, 89, 104, 158, 189, 193, 222, 228, 235, 308, 313, 318, 321, 326, 329, 332, 339, 344], "ζ = 1": [64, 67, 69, 74, 77, 84, 85, 85, 129, 135, 191, 196, 223, 230, 235, 308, 318, 319, 321, 325, 327, 328, 341, 342]}, "(0, ζ, 0)": {"ζ = 0": [0, 0, 0, 79, 81, 98, 101, 108, 114, 171, 172, 199, 219, 225, 227, 303, 309, 316, 319, 319, 333, 335, 344, 349], "ζ = 1/4*": [39, 48, 62, 83, 90, 90, 97, 107, 114, 168, 168, 189, 218, 226, 227, 302, 308, 314, 318, 319, 336, 339, 345, 349], "ζ = 1/2*": [66, 73, 77, 80, 91, 101, 102, 112, 127, 152, 157, 176, 218, 227, 230, 301, 309, 315, 319, 319, 335, 341, 346, 346], "ζ = 3/4*": [69, 73, 76, 80, 84, 87, 89, 96, 133, 140, 174, 187, 221, 230, 232, 306, 315, 316, 320, 320, 332, 336, 342, 343], "ζ = 1": [64, 67, 69, 74, 77, 84, 85, 85, 129, 135, 191, 196, 223, 230, 235, 308, 318, 319, 321, 325, 327, 328, 341, 342]}, "(0, 0, ζ)": {"ζ = 0": [0, 0, 0, 79, 81, 98, 101, 108, 114, 171, 172, 199, 220, 223, 230, 305, 307, 310, 317, 328, 333, 338, 342, 347], "ζ = 1/8*": [21, 30, 39, 81, 85, 95, 98, 106, 112, 170, 173, 195, 220, 224, 230, 302, 309, 310, 319, 325, 335, 338, 342, 347], "ζ = 1/4*": [42, 54, 72, 85, 87, 92, 97, 102, 111, 168, 172, 184, 220, 225, 231, 299, 311, 312, 318, 323, 336, 340, 343, 347], "ζ = 3/8*": [59, 70, 79, 82, 90, 94, 107, 111, 111, 157, 169, 172, 219, 224, 233, 298, 312, 314, 317, 321, 336, 342, 343, 348], "ζ = 1/2": [68, 73, 80, 85, 86, 93, 110, 110, 131, 143, 167, 169, 219, 224, 234, 298, 312, 313, 317, 320, 336, 342, 343, 348]}}, "density_of_states": {"bin_width_cm-1": 20, "percent_of_modes": [0, 1, 3, 12, 13, 6, 2, 3, 9, 2, 1, 11, 0, 0, 1, 15, 13, 8]}, "mean_frequency_cm-1": 204, "mean_frequency_by_element_cm-1": {"Zn": 148, "Sn": 138, "As": 179, "P": 293}, "debye_temperature_of_the_mean_frequency_K": 391, "widest_gap_cm-1": 61, "branch_groups": [{"branches": 12, "range_cm-1": [0, 199], "kinetic_energy_percent": {"Zn": 41, "Sn": 40, "P": 10}}, {"branches": 3, "range_cm-1": [218, 235], "kinetic_energy_percent": {"As": 64, "Sn": 18, "Zn": 16}}, {"branches": 9, "range_cm-1": [296, 352], "kinetic_energy_percent": {"P": 86}}], "zero_point_energy_meV_per_atom": 37.9, "vibrational_free_energy_meV_per_atom": {"50 K": 37, "100 K": 34, "200 K": 17, "298 K": -11, "600 K": -136, "1000 K": -361}, "vibrational_entropy_J_per_K_mol_atoms": {"50 K": 3.6, "100 K": 10.4, "200 K": 22.3, "298 K": 30.9, "600 K": 47.4, "1000 K": 60.0}, "isochoric_heat_capacity_J_per_K_mol_atoms": {"50 K": 6.6, "100 K": 13.5, "200 K": 20.4, "298 K": 22.6, "600 K": 24.3, "1000 K": 24.7}, "isochoric_specific_heat_at_298_K_J_per_g_K": 0.338, "mean_on_site_force_constant_N_per_m": {"Zn": 105, "Sn": 183, "As": 163, "P": 169}, "rms_displacement_along_one_axis_at_298_K_Å": {"Zn": 0.103, "Sn": 0.09, "As": 0.09, "P": 0.089}, "rms_displacement_along_one_axis_at_0_K_Å": {"Zn": 0.047, "Sn": 0.038, "As": 0.041, "P": 0.049}, "rms_displacement_by_axis_at_298_K_Å": {"Zn": {"a": 0.103, "b": 0.104, "c": 0.103}, "Sn": {"a": 0.089, "b": 0.091, "c": 0.09}, "As": {"a": 0.09, "b": 0.089, "c": 0.091}, "P": {"a": 0.089, "b": 0.09, "c": 0.089}}}, "structure": {"cell": {"a": 12.781, "b": 5.695, "c": 5.71, "beta": 116.55}, "sites": [["Zn", "4c", 0.1293, 0, 0.8695], ["Sn", "4c", 0.1256, 0.512, 0.379], ["As", "2a", 0, 0.229, 0], ["P", "2b", 0, 0.7797, 0.5], ["P", "4c", 0.2501, 0.2582, 0.7693]], "relaxed_in": "r²SCAN", "starting_structure": "a calculated one from the Open Quantum Materials Database"}, "ground_state": {"method": "r²SCAN", "program": "dft", "energy_above_hull_meV_per_atom": 3, "magnetic_order": "none"}, "notes_on_the_results": {"notes": ["The zone's boundary is listed only where a wave doubles the cell. The softest mode there has 55% of its kinetic energy on Sn, 22% on As and 14% on Zn.", "The remaining notes are on the crystal's structure and ground state.", "At its size, the gap in r²SCAN is typically 20 to 40% too narrow, by our tests, and can be under half the real one."]}, "run_times": {"this_property": ["r²SCAN single point (8 atoms, 288 k-points): 24 s on 4 vCPUs (AMD EPYC).", "r²SCAN single point, 113 runs: from 9 s (8 atoms, 288 k-points) to 54 s (16 atoms, 144 k-points) on 16 vCPUs, summing to 36 min.", "r²SCAN DFPT permittivity and Born charges with their ground state (8 atoms, 128 k-points, 9×9×9 k-mesh for the density and further k-points of its own for the field's response): 89 s on 16 vCPUs (AMD EPYC).", "phonopy, phonon spectrum and thermal properties from given force constants (8 atoms): 4 s on 4 vCPUs (AMD EPYC).", "phonopy, phonon density of states from given force constants (8 atoms): 2 s on 4 vCPUs (AMD EPYC).", "phonopy, phonon dispersion from given force constants (8 atoms): 2 s on 4 vCPUs (AMD EPYC).", "Together these used 10 vCPU-hours."]}}